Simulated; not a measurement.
{"formula": "CuGa12Al6", "space_group": "R-3", "property": "electric field gradients and quadrupole couplings", "method": {"name": "r²SCAN", "program": "dft", "known_error": "In our tests on 74 crystals, 83 quadrupole couplings of various elements lay typically 10% from the measured ones, and within 25% four times in five, though small ones can be far off."}, "notes": ["The gradients are for atoms at rest. Vzz is the tensor's principal value of largest size. A coupling is the size of eQVzz/h, for the isotope's tabulated quadrupole moment Q (Stone, IAEA, INDC(NDS)-0833, 2021). A site's number counts its element's sites in the structure's order."], "caution": "Some of these results are doubtful; see the notes after them.", "structure": {"cell": {"a": 9.828, "c": 12.327}, "sites": [["Cu", "3a", 0, 0, 0], ["Ga", "18f", 0.1319, 0.1751, 0.833], ["Ga", "18f", 0.0874, 0.836, 0.4298], ["Al", "18f", -0.0074, 0.4541, 0.6846]], "relaxed_in": "r²SCAN", "starting_structure": "a calculated one from the Alexandria database"}, "values": {"sites": {"Cu": {"Vzz_1e21_V_per_m2": -0.24, "asymmetry": 0.0, "Vzz_axis": "along c", "isotope": "63Cu", "quadrupole_coupling_size_MHz": 1.25, "highest_NQR_line_MHz": 0.627}, "Ga1": {"Vzz_1e21_V_per_m2": 4.08, "asymmetry": 0.63, "isotope": "69Ga", "quadrupole_coupling_size_MHz": 16.9, "highest_NQR_line_MHz": 8.98}, "Ga2": {"Vzz_1e21_V_per_m2": -4.45, "asymmetry": 0.52, "isotope": "69Ga", "quadrupole_coupling_size_MHz": 18.4, "highest_NQR_line_MHz": 9.6}, "Al": {"Vzz_1e21_V_per_m2": -1.08, "asymmetry": 0.68, "isotope": "27Al", "quadrupole_coupling_size_MHz": 3.84, "highest_NQR_line_MHz": 1.07}}}, "ground_state": {"method": "r²SCAN", "program": "dft", "energy_above_hull_meV_per_atom": 145, "magnetic_order": "none"}, "notes_on_the_results": {"notes": ["At Cu, a coarser mesh of k-points changes the gradient by 6%.", "By Löwdin's projections, Cu's d orbitals hold 9.70 electrons, and dxy + dx²−y² − (dxz + dyz)/2 − dz² is +0.03, with z along the axis of Vzz. These counts move charge from anions to cations, so they compare only between sites with like neighbours, and to about 0.03 electron. A positive imbalance makes Vzz more positive, but uneven p orbitals, which aren't counted, often outweigh it.", "At Ga1, Ga2 and Al, a coarser mesh of k-points may change the gradient by up to a quarter, or by 0.04 × 10²¹ V/m² where it is small.", "The remaining notes are on the crystal's structure and ground state.", "The crystal's relaxation moved far from the starting structure."]}, "run_times": {"this_property": ["r²SCAN single point with electric field gradients, 2 runs (19 atoms): 14 s (250 k-points) and 66 s (648 k-points) on 16 vCPUs (Intel Xeon).", "r²SCAN single point (19 atoms, 250 k-points): 24 s on 16 vCPUs (Intel Xeon).", "Together these used 28 vCPU-minutes."]}}